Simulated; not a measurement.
{"formula": "Ca2Ti3O8", "space_group": "C2/m", "property": "point defect", "of": {"defect": "Li on Ca's site"}, "method": {"name": "HSE06 supercell at one k-point, with the atoms held where r²SCAN left them after a search in PBEsol, and corrected for its size", "program": "VASP 6.6.1, with our DFT code for the band gap and the permittivities, and pydefect 0.10.1 for the correction", "known_error": "Only two deep acceptors' levels were checked, which were 0.06 and 0.13 eV deeper than measured."}, "notes": ["Charges from +3 to −1 were calculated, in a supercell of 78 atoms whose images lie 10.1 Å apart. There, at one mean-value k-point, away from Γ, VASP relaxed 16 defect structures with PBEsol, and then, with r²SCAN, the best at each charge that the defect held. A relaxation stops, often at its first step in the second functional, once it is predicted to gain under 4 meV more in the first or 8 meV in the second, and that gain is counted. One that runs out of steps may have up to 50 meV left. The size correction (after Kumagai and Oba) uses a static permittivity of 11 to 65 by axis.", "This Li has no valence electron left to give once the defect's charge is −1, so at +1 the further holes are on the host's atoms. Only the nearest neighbours are listed, so longer bonds may be left out.", "The remaining notes are on the crystal's structure and ground state.", "In a wide-gap oxide of Ti, V, Nb, Ta, Mo or W, the gap in r²SCAN is typically 0 to 15% below the measured edge of absorption, by our tests."], "caution": "Some of these results are doubtful; see the notes after them.", "structure": {"cell": {"a": 11.134, "b": 6.07, "c": 5.05, "beta": 110.51}, "sites": [["Ca", "4i", 0.2747, 0, 0.8382], ["Ti", "2a", 0, 0, 0], ["Ti", "4h", 0, 0.2662, 0.5], ["O", "4i", 0.0994, 0, 0.4054], ["O", "4i", 0.3965, 0, 0.548], ["O", "8j", 0.1037, 0.2201, 0.8933]], "relaxed_in": "r²SCAN", "starting_structure": "a calculated one from the Materials Project"}, "values": {"host_band_gap_eV": 4.42, "stable_charges": [2, 1, -1], "transition_levels": [{"charges": "+2/+1", "above_valence_band_eV": 0.88, "below_conduction_band_eV": 3.54}, {"charges": "+1/-1", "above_valence_band_eV": 1.22, "below_conduction_band_eV": 3.2}]}, "ground_state": {"method": "r²SCAN", "program": "our DFT code", "energy_above_hull_meV_per_atom": 9, "magnetic_order": "none"}, "notes_on_the_results": {"notes": ["VASP then ran HSE06 on five of the defect's structures and on the perfect cell, with the atoms held. Those are the states that were stable in r²SCAN or might become so, and the hybrid hasn't tested any other charge. The valence-band top is the perfect cell's highest level, moved by r²SCAN's step from its k-point to the true top, and the gap of 4.4 eV is HSE06's by our DFT code.", "As the Fermi level rises through the gap, the defect's charge goes from +2 to +1, then −1. (+2/+1) lies 0.88 eV above the valence-band top and 3.54 eV below the conduction-band bottom. (+1/−1) lies 1.22 eV above the valence-band top and 3.20 eV below the conduction-band bottom. It takes more than one electron at once (negative U), and there the charge 0 lies 0.45 eV higher.", "Counting from the valence-band top, the study from r²SCAN's energies, in the same gap, has (+2/+1) at 0.82 eV; (+1/−1) at 1.02 eV.", "At a charge of −1, it has 3 O at 1.99 Å, where Ca had 6 O at 2.30 to 2.42 Å (of which 3 O are now 2.87 to 3.02 Å away), and lies 0.6 Å off the site. At a charge of +1, it has 5 O at 1.99 to 2.49 Å, where Ca had 6 O at 2.30 to 2.42 Å (of which 1 O is now 2.82 Å away), and lies 0.3 Å off the site, and one O atom has moved 1.2 Å off its site, and two O have formed a bond of 1.49 Å. At a charge of +2, with one unpaired electron and 89% of the atoms' spin on two O, it has 5 O at 2.05 to 2.30 Å, where Ca had 6 O at 2.30 to 2.42 Å (of which 1 O is now 2.90 Å away), and lies 0.4 Å off the site, and one O atom has moved 1.3 Å off its site, and two O have formed a bond of 1.36 Å.", "At a charge of +2, HSE06 leaves a force of 1.3 eV/Å, net of any in the perfect cell, on an atom, so that state might gain up to some tenths of an eV by relaxing.", "In the study in r²SCAN, the last hole at a charge of +2 is bound hardly more deeply, if at all, than one that traps itself in the perfect crystal, which gains 0.71 eV with its self-interaction avoided. So it may belong or pass to the host, and that charge may not be stable. In such a compound of Ti, HSE06's gap may be too wide as well as too narrow, and the levels' depths err with it."]}, "run_times": {"this_property": ["Our DFT code, r²SCAN single point (13 atoms, 60 k-points): 7 s on 4 vCPUs (Intel Xeon 6975P-C).", "Our DFT code, HSE06 single point with band energies (13 atoms, 32 k-points, bands at 7 k-points): 51 s on 16 vCPUs (AMD EPYC).", "Our DFT code, r²SCAN single point with band energies (13 atoms, 135 k-points, bands at 4 k-points): 11 s on 4 vCPUs (AMD EPYC).", "Our DFT code, r²SCAN DFPT Γ-point phonons, permittivity and Born charges with their ground state (13 atoms, 60 k-points, further k-points of its own for the field's response): 38 s on 4 vCPUs (AMD EPYC 9R45).", "pydefect, finite-size charge corrections, 28 runs: 2 to 3 s each on 4 vCPUs (AMD EPYC), summing to 66 s.", "Its runs, timed or not, include those on the perfect crystal, and the semilocal search for the defect's structures."]}}